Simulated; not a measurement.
{"formula": "C13H8O3S", "space_group": "C2/c", "property": "effective masses", "method": {"name": "r²SCAN+rVV10 without spin–orbit coupling or phonons, as the bare bands' conductivity masses, averaged over each edge's carriers at 300 K", "program": "The DFT code and BoltzTraP2 26.3.1"}, "notes": ["A carrier's mass is the harmonic mean over directions.", "The distance to the next band is the least at one k-point, among the states within 0.1 eV of the edge.", "Coordinates of k are in the reciprocal axes of the conventional cell.", "The remaining notes are on the crystal's structure and ground state.", "In a crystal of molecules, the gap in r²SCAN+rVV10 was typically 35 to 45% narrower than by G₀W₀ in our tests."], "caution": "Some of these results are doubtful; see the notes after them.", "structure": {"cell": {"a": 9.659, "b": 12.862, "c": 8.049, "beta": 105.42}, "sites": [["C", "4e", 0, 0.0485, 0.25], ["C", "8f", 0.1146, 0.0092, 0.6971], ["C", "8f", 0.1278, 0.1176, 0.7015], ["C", "8f", 0.1548, 0.3918, 0.3887], ["C", "8f", 0.1679, 0.5003, 0.8979], ["C", "8f", 0.2185, 0.0484, 0.1449], ["C", "8f", 0.2427, 0.167, 0.6613], ["H", "8f", 0.0661, 0.3525, 0.4209], ["H", "8f", 0.0896, 0.4532, 0.938], ["H", "8f", 0.2069, 0.132, 0.1357], ["H", "8f", 0.2528, 0.2508, 0.6681], ["O", "4e", 0, 0.1436, 0.25], ["O", "8f", 0.0676, 0.2602, 0.9031], ["S", "4e", 0, 0.7988, 0.25]], "relaxed_in": "r²SCAN+rVV10", "starting_structure": "a measured one from the Crystallography Open Database"}, "values": {"electron_mass_mₑ": 2.9, "electron_masses_by_direction_mₑ": {"at 7° from a": 1.1, "at 7° from the normal to the ab plane": 9.5, "along b": 24}, "electron_density_of_states_mass_mₑ": 5.8, "effective_density_of_conduction_states_at_300_K_per_cm3": 3.5e+20, "conduction_bottom_at": "near k = (0.5, 0.03, 0.2)", "distance_to_the_next_conduction_band_eV": 0.0, "hole_mass_mₑ": 8.5, "hole_masses_by_direction_mₑ": {"along b": 5.5, "at 5° from the normal to the bc plane": 6.7, "at 5° from c": 41}, "hole_density_of_states_mass_mₑ": 12, "effective_density_of_valence_states_at_300_K_per_cm3": 1e+21, "valence_top_at": "Γ", "distance_to_the_next_valence_band_eV": 0.0}, "ground_state": {"method": "r²SCAN+rVV10", "program": "dft", "energy_above_hull_meV_per_atom": 260, "magnetic_order": "none"}, "notes_on_the_results": {"notes": ["HSE06 puts the conduction bottom near k = (0.44, 0, 0.16), so the electrons' masses may differ from these.", "HSE06 puts the valence top near k = (0.44, 0, 0.16), so the holes' masses may differ from these.", "The remaining notes are on the crystal's structure and ground state.", "Its volume ends 5% smaller than in the measured structure from which it began. The calculation leaves out thermal and zero-point expansion."], "on_the_method": {"known_error": "We have no test on crystals of molecules or on bands as narrow as its holes', whose masses depend strongly on the functional, and whose real carriers often hop as small polarons."}}, "run_times": {"this_property": ["r²SCAN+rVV10 single point with band energies, 6 runs (50 atoms, 3×3×3 k-mesh): from 8 s (bands at 1 k-point) to 37 s (bands at 320 k-points) on 16 vCPUs, summing to 2.1 min.", "BoltzTraP2, band interpolation and Boltzmann transport (50 atoms, 8 bands, 459 irreducible k-points): 8 s on 4 vCPUs (AMD EPYC).", "Together these used 34 vCPU-minutes."]}}